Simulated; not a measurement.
{"formula": "YFe2B2C", "space_group": "I4/mmm", "property": "orbital make-up of the electronic states", "method": {"name": "r²SCAN, with Löwdin's projections of the states", "program": "our DFT code", "known_error": "In our tests on 61 crystals, our DFT code and VASP agreed within 0.05 eV on a centre and 1 point on a share nine times in ten, but another choice of orbitals often changes a share by 10 to 60% of itself, and typically moves a centre by 0.1 eV, or by 0.3 for an early metal's d and 0.7 for a metal's p."}, "notes": ["Our DFT code projects the states on free atoms' orbitals, made orthogonal by Löwdin's method, and our own script averages over energy, so counts and shares are approximate.", "A shell's centre is the mean energy of the middle 80% of its filled states, over all its element's atoms, and its marks are the means around their 10% and 90% points. Its count includes its share of the bonds, so a formally empty shell has one too.", "Energies are from the Fermi level, and states are counted down to −12 eV, or −17 for Y 4d, B 2p and C 2p. A shell may have gaps between its marks, so its centre is a mean and needn't be a level. Weight in a distant band can pull a mark far out, and the centre too.", "Densities of states are of both spins, and are converged to about 5%, except beside narrow peaks and in dips. Those at the Fermi level are averaged over about 0.1 eV, so beside a steep edge they take in its tail.", "The rest of the states lies in shells that aren't named, such as most elements' outer s, or in no orbital, as between the atoms. Most metals' empty p shells aren't projected on, so their neighbours' counts and shares take in part of that weight.", "The d shell of Y is wide enough to take in part of the neighbours' states, so its weight in the filled states and at the Fermi level can be too high.", "The remaining notes are on the crystal's structure and ground state.", "r²SCAN puts the magnetic metals Cr, Fe and Co too low in energy beside many of their compounds, so one that has been made can seem unstable, most of all where that element is among its competing phases.", "r²SCAN can give a metal moments that are too large, or that the real one lacks, and can choose the wrong order."], "values": {"filled_shells": {"Y 4d": {"electrons_per_atom": 1.9, "centre_eV": -3.5, "lower_mark_eV": null, "upper_mark_eV": -0.6}, "Fe 3d": {"electrons_per_atom": 6.7, "centre_eV": -2.34, "lower_mark_eV": -4.6, "upper_mark_eV": -0.5}, "B 2p": {"electrons_per_atom": 2.6, "centre_eV": -4.08, "lower_mark_eV": -8.2, "upper_mark_eV": -1.1}, "C 2p": {"electrons_per_atom": 3.3, "centre_eV": -4.89, "lower_mark_eV": -9.2, "upper_mark_eV": -1.2}}, "states_at_the_fermi_level_per_eV_per_atom": 0.39, "mean_states_per_eV_per_atom_in_ranges_from_the_fermi_level": {"−1.5 to 0 eV": 0.66, "−0.3 to 0 eV": 0.75, "0 to 0.3 eV": 0.33, "0 to 1.5 eV": 0.3}, "shares_at_the_fermi_level_percent": {"Fe 3d": 60, "B 2p": 15, "Y 4d": 10, "C 2p": 5, "the rest": 10}, "states_at_the_fermi_level_per_eV_per_atom_of_its_element": {"Y 4d": 0.23, "Fe 3d": 0.71, "B 2p": 0.18, "C 2p": 0.12}}, "structure": {"cell": {"a": 3.489, "c": 11.201}, "sites": [["Y", "2a", 0, 0, 0], ["Fe", "4d", 0, 0.5, 0.25], ["B", "4e", 0, 0, 0.3688], ["C", "2b", 0, 0, 0.5]], "relaxed_in": "r²SCAN", "starting_structure": "a calculated one from the Alexandria database"}, "ground_state": {"method": "r²SCAN", "program": "our DFT code", "energy_above_hull_meV_per_atom": 60, "magnetic_order": "antiferromagnetic"}, "notes_on_the_results": {"notes": ["Part of Y 4d lies far down, among the s bands, which pull its lower mark down to −10.9 eV, so that isn't given as a value.", "Within 1.5 eV of the Fermi level the density of states, per eV and atom and averaged over about 0.1 eV, is highest (0.99) at −0.30 eV. It stays above half of that from −0.58 to −0.08 eV. Within 1.5 eV of the Fermi level it is lowest (0.24) at +1.00 eV."]}, "run_times": {"this_property": ["Our DFT code, r²SCAN single point with density of states (12 atoms, 400 k-points, 2,166-point k-mesh for the density of states, spin-polarised): 28 s on 16 vCPUs (AMD EPYC)."]}}